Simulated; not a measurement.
{"material": "La₃S₄ on 3C-SiC(110)", "family": "contacts to silicon carbide", "design": {"semiconductor": "3C-SiC", "face": "(110)", "contact": "La3S4"}, "name": "La₃S₄ on 3C-SiC(110)", "semiconductor": "3C-SiC", "semiconductor_face": "(110)", "contact": "La3S4", "contact_structure": "relaxed from COD 1539565", "contact_space_group": "I-43d", "spin": "none, so any magnetic order is left out", "terminating_element": null, "segregated_element": null, "method": "Periodic cells of alternating semiconductor and contact, each with two interfaces and its own orientation of the contact, which takes the strain. The learned potential PET-MAD chose each cell's endings and arrangement. Our DFT code then relaxed all but the semiconductor's middle in r²SCAN (PAW, 480 eV). A barrier joins r²SCAN's Fermi level to the bulk's HSE06 band edges through the electrostatic potential in that middle, with spin–orbit coupling in the valence edge. It and the interface energy are means of the cell's two interfaces. The interface energy is against the bulk semiconductor and the strained contact, whose strain energy is the learned potential's, at the chemical potentials given, which are in the middle of any range that is left free, and against the pure element for any added atoms. That with no reservoir has each cell at the potentials that favour it least, of those that the two crystals allow. A relaxation has settled once its forces are under 0.12 eV/Å and the next step promises under 0.03 eV, or once they are under 0.35 eV/Å and two steps have gained under 0.03 eV.", "check_against_measurements": {"summary": "This method failed its comparison with measurements on such contacts. Against 8 published barriers of cleanly laid or reacted contacts on bare 6H-SiC, it was 0.39 eV off (root mean square), and 0.18 eV too high on average. Seven more, on oxygen-covered 3C-SiC, were 0.71 eV too low. Over all 15, the difference between two contacts was 0.51 eV off, which is worse than the 0.41 eV of predicting none, and had the right sign in only 12 of 23 pairs that differ by 0.2 eV or more. Most compounds, and interface energies, are unchecked. The calculated gaps are 0.11 to 0.14 eV under the measured ones in Hara's thesis (Kyoto University). So these values are this method's, and aren't known to be a real contact's.", "properties": {}}, "notes": ["every interface is clean and at 0 K; the search lets the outer 3 to 4 Å of each crystal mix, which for a reactive metal can take up most or all of the contact, as that may be only 11 Å thick", "the search is short and can miss the lowest arrangement, and the barriers have no image lowering or band bending", "the k-mesh is shifted to leave out the zone's centre, so states at a band's very edge aren't sampled; a negative barrier means that the Fermi level lies in the band, and its size is rough", "VASP supplied the band edges' small steps from the k-mesh to the true extrema, and the spin–orbit shift"], "electron_barrier_eV": 0.7, "hole_barrier_eV": 1.52, "hse06_band_gap_eV": 2.22, "interface_energy_J_per_m2": 2.45, "interface_energy_with_no_reservoir_J_per_m2": 3.25, "values_are": "means over the cells", "cells_without_a_result": 0, "barrier_standard_error_eV": 0.19, "barrier_standard_error_is": "from the 0.27 eV by which such a contact's cells usually scatter", "chemical_potentials_against_the_elements_eV": {"Si": -0.36, "C": -0.36, "La": -2.89, "S": -2.16}, "cells": [{"contact_face": "(110)", "contact_strains_percent": [-0.6, -0.6], "area_angstrom2": 53.6, "formula": "C64La18S22Si64", "electron_barrier_eV": 0.65, "hole_barrier_eV": 1.57, "interface_energy_J_per_m2": 2.29, "k_mesh": [4, 4, 1], "largest_force_eV_per_angstrom": 0.085, "relaxation_settled": true, "thickest_mixed_layer_angstrom": 0.0, "contact_atoms": 40, "contact_atoms_over_3.6_angstrom_from_the_semiconductors": 32, "structure_from_the_learned_potential": {"lattice_angstrom": [[6.157, 4.354, 0.0], [-6.157, 4.354, 0.0], [-1.536, 0.002, 43.852]], "species": ["La", "S", "S", "S", "La", "S", "La", "La", "S", "C", "Si", "C", "C", "C", "Si", "Si", "Si", "C", "Si", "C", "Si", "Si", "Si", "C", "C", "Si", "C", "C", "Si", "C", "Si", "C", "Si", "C", "C", "C", "Si", "Si", "Si", "Si", "C", "Si", "C", "Si", "C", "Si", "C", "Si", "C", "Si", "C", "Si", "C", "Si", "C", "Si", "C", "Si", "C", "Si", "C", "Si", "C", "Si", "C", "Si", "C", "Si", "C", "Si", "C", "Si", "C", "Si", "C", "Si", "C", "Si", "C", "Si", "C", "Si", "C", "Si", "C", "Si", "C", "Si", "C", "Si", "C", "Si", "C", "Si", "C", "Si", "C", "Si", "C", "Si", "C", "Si", "C", "Si", "C", "C", "Si", "Si", "Si", "Si", "C", "C", "C", "Si", "Si", "C", "Si", "C", "C", "C", "Si", "C", "C", "Si", "Si", "Si", "C", "Si", "C", "Si", "Si", "Si", "C", "C", "C", "Si", "C", "S", "La", "La", "S", "La", "S", "S", "S", "La", "La", "S", "La", "S", "S", "La", "S", "La", "S", "La", "S", "S", "La", "S", "La", "S", "La", "S", "S", "La", "S", "La"], "cartesian_positions_angstrom": [[-2.386, 6.381, -16.436], [-1.575, 3.573, -16.606], [0.553, 7.052, -15.699], [3.467, 4.854, -15.534], [0.965, 4.237, -13.854], [1.405, 1.499, -14.728], [-3.14, 3.262, -14.055], [5.403, 4.236, -13.526], [-1.508, 5.656, -13.512], [0.046, 3.271, -11.588], [-1.547, 2.281, -11.57], [-0.039, 7.572, -11.444], [3.082, 3.262, -11.629], [-3.1, 3.315, -11.554], [-1.571, 6.549, -11.454], [1.564, 2.375, -11.262], [1.532, 6.584, -11.539], [1.536, 1.06, -9.997], [-0.018, -0.009, -10.007], [-1.536, 1.1, -10.049], [0.013, 4.352, -10.044], [3.087, 4.375, -10.066], [-3.085, 4.321, -10.037], [-1.549, 5.398, -10.014], [1.547, 5.432, -10.021], [-1.542, 2.182, -8.485], [-0.002, 7.622, -8.457], [3.085, 3.272, -8.498], [-1.538, 6.528, -8.468], [0.002, 3.269, -8.483], [1.543, 2.186, -8.441], [-3.084, 3.264, -8.47], [1.539, 6.528, -8.473], [-1.538, 1.092, -6.938], [1.541, 1.087, -6.923], [-1.541, 5.44, -6.933], [-0.003, -0.0, -6.922], [3.082, 4.356, -6.94], [0.001, 4.354, -6.933], [-3.078, 4.348, -6.93], [1.54, 5.44, -6.932], [1.539, 6.529, -5.389], [-0.0, 3.266, -5.392], [-1.539, 6.531, -5.388], [-3.079, 3.265, -5.39], [-1.54, 2.177, -5.391], [3.079, 3.267, -5.394], [1.54, 2.18, -5.384], [0.0, 7.619, -5.387], [-3.079, 4.354, -3.848], [1.539, 5.442, -3.848], [0.0, 0.0, -3.848], [-1.539, 5.442, -3.848], [0.0, 4.354, -3.848], [-1.539, 1.088, -3.848], [3.079, 4.354, -3.848], [1.539, 1.088, -3.848], [-1.539, 6.531, -2.309], [-3.079, 3.265, -2.309], [1.539, 2.177, -2.309], [0.0, 7.619, -2.309], [1.539, 6.531, -2.309], [0.0, 3.265, -2.309], [-1.539, 2.177, -2.309], [3.079, 3.265, -2.309], [-6.157, 4.354, -0.77], [-1.539, 5.442, -0.77], [3.079, 4.354, -0.77], [1.539, 1.088, -0.77], [-3.079, 4.354, -0.77], [1.539, 5.442, -0.77], [0.0, 4.354, -0.77], [-1.539, 1.088, -0.77], [1.539, 2.177, 0.77], [0.0, 7.619, 0.77], [-1.539, 2.177, 0.77], [3.079, 3.265, 0.77], [-1.539, 6.531, 0.77], [-3.079, 3.265, 0.77], [1.539, 6.531, 0.77], [0.0, 3.265, 0.77], [3.079, 4.354, 2.309], [1.539, 1.088, 2.309], [0.0, 4.354, 2.309], [-1.539, 1.088, 2.309], [-6.157, 4.354, 2.309], [-1.539, 5.442, 2.309], [-3.079, 4.354, 2.309], [1.539, 5.442, 2.309], [-1.539, 2.177, 3.848], [3.079, 3.265, 3.848], [1.539, 6.531, 3.848], [0.0, 3.265, 3.848], [1.539, 2.177, 3.848], [0.0, 7.619, 3.848], [-1.539, 6.531, 3.848], [-3.079, 3.265, 3.848], [0.0, 4.354, 5.389], [-1.54, 1.088, 5.389], [-3.077, 4.356, 5.384], [1.54, 5.441, 5.386], [3.079, 4.35, 5.39], [-4.618, 5.442, 5.391], [-0.0, -0.001, 5.392], [-1.538, 5.444, 5.394], [3.078, 3.262, 6.933], [-1.537, 6.531, 6.941], [-1.538, 2.169, 6.931], [1.54, 2.175, 6.934], [1.537, 6.528, 6.923], [-0.002, 3.262, 6.933], [-3.076, 3.262, 6.922], [0.002, 7.62, 6.938], [3.078, 4.349, 8.474], [-3.075, 4.36, 8.441], [-1.544, 1.084, 8.471], [0.001, 4.348, 8.469], [1.542, 1.089, 8.484], [-1.533, 5.446, 8.498], [1.536, 5.442, 8.458], [-0.003, 0.002, 8.485], [3.086, 3.252, 10.019], [-0.01, 3.219, 10.015], [-1.546, 2.141, 10.038], [-1.531, 6.548, 10.067], [1.551, 2.173, 10.044], [0.003, 7.627, 10.046], [1.521, 6.519, 10.008], [-3.081, 3.233, 9.998], [3.073, 4.4, 11.539], [-3.052, 4.548, 11.264], [-0.032, 4.369, 11.456], [4.598, 5.482, 11.552], [-1.535, 5.437, 11.628], [1.502, 5.389, 11.444], [-0.006, 0.097, 11.57], [1.585, 1.087, 11.587], [0.029, 3.478, 13.517], [0.793, 6.414, 13.527], [4.563, 5.434, 14.052], [-3.21, 3.677, 14.721], [2.504, 2.064, 13.847], [-1.15, 7.023, 15.533], [2.097, 4.874, 15.697], [-0.032, 1.393, 16.601], [-0.846, 4.2, 16.431], [1.445, 7.551, 17.184], [-3.114, 5.713, 18.002], [3.746, 4.17, 17.903], [0.814, 4.843, 18.775], [-2.279, 2.64, 18.776], [0.681, 2.014, 19.552], [-0.084, 7.907, 19.704], [-1.614, 5.28, 20.382], [2.999, 3.571, 20.998], [2.222, 6.377, 21.104], [-1.006, 2.658, 21.9], [-4.084, 4.834, 21.948], [5.299, 4.199, 22.741], [-0.078, 5.748, 22.851], [1.461, 3.105, 23.465], [2.995, 5.732, 24.146], [-2.4, 4.192, 24.296], [0.798, 0.469, 25.071], [3.893, 2.666, 25.072], [0.669, 6.352, 25.941], [-0.033, 3.539, 25.846], [4.526, 5.377, 26.662]]}, "structure_relaxed_in_r2scan": {"lattice_angstrom": [[6.157, 4.354, 0.0], [-6.157, 4.354, 0.0], [-1.501, 0.014, 43.879]], "species": ["La", "S", "S", "S", "La", "S", "La", "La", "S", "C", "Si", "C", "C", "C", "Si", "Si", "Si", "C", "Si", "C", "Si", "Si", "Si", "C", "C", "Si", "C", "C", "Si", "C", "Si", "C", "Si", "C", "C", "C", "Si", "Si", "Si", "Si", "C", "Si", "C", "Si", "C", "Si", "C", "Si", "C", "Si", "C", "Si", "C", "Si", "C", "Si", "C", "Si", "C", "Si", "C", "Si", "C", "Si", "C", "Si", "C", "Si", "C", "Si", "C", "Si", "C", "Si", "C", "Si", "C", "Si", "C", "Si", "C", "Si", "C", "Si", "C", "Si", "C", "Si", "C", "Si", "C", "Si", "C", "Si", "C", "Si", "C", "Si", "C", "Si", "C", "Si", "C", "Si", "C", "C", "Si", "Si", "Si", "Si", "C", "C", "C", "Si", "Si", "C", "Si", "C", "C", "C", "Si", "C", "C", "Si", "Si", "Si", "C", "Si", "C", "Si", "Si", "Si", "C", "C", "C", "Si", "C", "S", "La", "La", "S", "La", "S", "S", "S", "La", "La", "S", "La", "S", "S", "La", "S", "La", "S", "La", "S", "S", "La", "S", "La", "S", "La", "S", "S", "La", "S", "La"], "cartesian_positions_angstrom": [[-2.392, 6.356, -16.41], [-1.628, 3.538, -16.652], [0.523, 7.073, -15.712], [3.451, 4.827, -15.578], [0.989, 4.228, -13.771], [1.407, 1.487, -14.766], [-3.14, 3.216, -14.022], [5.393, 4.258, -13.495], [-1.519, 5.647, -13.526], [0.059, 3.253, -11.575], [-1.553, 2.277, -11.588], [-0.033, 7.577, -11.451], [3.087, 3.274, -11.614], [-3.111, 3.306, -11.546], [-1.567, 6.563, -11.444], [1.578, 2.38, -11.234], [1.526, 6.559, -11.574], [1.542, 1.06, -9.985], [-0.021, -0.007, -10.008], [-1.537, 1.103, -10.042], [0.025, 4.349, -10.033], [3.085, 4.382, -10.053], [-3.082, 4.321, -10.038], [-1.542, 5.397, -10.014], [1.546, 5.435, -10.015], [-1.545, 2.182, -8.483], [0.0, 7.623, -8.454], [3.087, 3.27, -8.487], [-1.533, 6.529, -8.467], [0.0, 3.267, -8.473], [1.542, 2.188, -8.433], [-3.08, 3.266, -8.468], [1.542, 6.532, -8.478], [-1.538, 1.09, -6.936], [1.542, 1.084, -6.919], [-1.54, 5.439, -6.932], [-0.002, -0.003, -6.923], [3.083, 4.356, -6.937], [0.001, 4.354, -6.931], [-3.076, 4.347, -6.931], [1.54, 5.44, -6.933], [1.54, 6.528, -5.39], [0.0, 3.266, -5.389], [-1.539, 6.53, -5.389], [-3.079, 3.265, -5.387], [-1.54, 2.177, -5.392], [3.08, 3.267, -5.392], [1.541, 2.18, -5.383], [0.001, 7.618, -5.384], [-3.079, 4.354, -3.848], [1.539, 5.442, -3.848], [0.0, 0.0, -3.848], [-1.539, 5.442, -3.848], [0.0, 4.354, -3.848], [-1.539, 1.088, -3.848], [3.079, 4.354, -3.848], [1.539, 1.088, -3.848], [-1.539, 6.531, -2.309], [-3.079, 3.265, -2.309], [1.539, 2.177, -2.309], [0.0, 7.619, -2.309], [1.539, 6.531, -2.309], [0.0, 3.265, -2.309], [-1.539, 2.177, -2.309], [3.079, 3.265, -2.309], [-6.157, 4.354, -0.77], [-1.539, 5.442, -0.77], [3.079, 4.354, -0.77], [1.539, 1.088, -0.77], [-3.079, 4.354, -0.77], [1.539, 5.442, -0.77], [0.0, 4.354, -0.77], [-1.539, 1.088, -0.77], [1.539, 2.177, 0.77], [0.0, 7.619, 0.77], [-1.539, 2.177, 0.77], [3.079, 3.265, 0.77], [-1.539, 6.531, 0.77], [-3.079, 3.265, 0.77], [1.539, 6.531, 0.77], [0.0, 3.265, 0.77], [3.079, 4.354, 2.309], [1.539, 1.088, 2.309], [0.0, 4.354, 2.309], [-1.539, 1.088, 2.309], [-6.157, 4.354, 2.309], [-1.539, 5.442, 2.309], [-3.079, 4.354, 2.309], [1.539, 5.442, 2.309], [-1.539, 2.177, 3.848], [3.079, 3.265, 3.848], [1.539, 6.531, 3.848], [0.0, 3.265, 3.848], [1.539, 2.177, 3.848], [0.0, 7.619, 3.848], [-1.539, 6.531, 3.848], [-3.079, 3.265, 3.848], [0.001, 4.354, 5.389], [-1.538, 1.088, 5.387], [-3.076, 4.357, 5.383], [1.541, 5.442, 5.384], [3.08, 4.352, 5.39], [-4.617, 5.444, 5.389], [0.0, 0.0, 5.391], [-1.537, 5.444, 5.392], [3.081, 3.264, 6.932], [-1.534, 6.534, 6.936], [-1.536, 2.171, 6.93], [1.542, 2.178, 6.931], [1.538, 6.529, 6.922], [0.001, 3.263, 6.931], [-3.075, 3.262, 6.918], [0.003, 7.621, 6.935], [3.084, 4.356, 8.477], [-3.074, 4.366, 8.432], [-1.539, 1.091, 8.467], [0.009, 4.353, 8.466], [1.541, 1.091, 8.472], [-1.528, 5.448, 8.486], [1.542, 5.447, 8.452], [-0.003, 0.006, 8.482], [3.088, 3.26, 10.014], [0.001, 3.222, 10.014], [-1.539, 2.146, 10.037], [-1.53, 6.56, 10.052], [1.567, 2.173, 10.033], [0.005, 7.634, 10.039], [1.521, 6.525, 10.004], [-3.073, 3.238, 9.982], [3.07, 4.386, 11.573], [-3.036, 4.556, 11.234], [-0.024, 4.389, 11.442], [4.59, 5.485, 11.544], [-1.528, 5.452, 11.613], [1.509, 5.402, 11.446], [-0.01, 0.1, 11.586], [1.602, 1.076, 11.574], [0.036, 3.475, 13.524], [0.799, 6.441, 13.49], [4.575, 5.394, 14.02], [-3.19, 3.668, 14.764], [2.546, 2.053, 13.766], [-1.144, 7.009, 15.573], [2.085, 4.901, 15.71], [-0.059, 1.366, 16.645], [-0.829, 4.184, 16.404], [1.437, 7.554, 17.185], [-3.139, 5.71, 18.041], [3.728, 4.158, 17.884], [0.797, 4.836, 18.778], [-2.286, 2.623, 18.784], [0.652, 2.009, 19.558], [-0.107, 7.896, 19.72], [-1.637, 5.26, 20.402], [2.976, 3.569, 21.026], [2.205, 6.37, 21.119], [-1.026, 2.652, 21.908], [-4.105, 4.828, 21.965], [5.284, 4.194, 22.755], [-0.1, 5.746, 22.847], [1.444, 3.082, 23.471], [2.977, 5.722, 24.156], [-2.42, 4.19, 24.314], [0.8, 0.451, 25.088], [3.883, 2.664, 25.096], [0.659, 6.341, 25.989], [-0.052, 3.54, 25.835], [4.529, 5.387, 26.69]]}}, {"contact_face": "(110)", "contact_strains_percent": [-0.6, -0.6], "area_angstrom2": 53.6, "formula": "C52La18S21Si52", "electron_barrier_eV": 0.76, "hole_barrier_eV": 1.46, "interface_energy_J_per_m2": 2.6, "rough_electron_barriers_at_the_semiconductors_upper_and_lower_faces_from_the_field_in_its_middle_eV": [0.67, 0.85], "k_mesh": [4, 4, 1], "largest_force_eV_per_angstrom": 0.104, "relaxation_settled": true, "thickest_mixed_layer_angstrom": 0.0, "contact_atoms": 39, "contact_atoms_over_3.6_angstrom_from_the_semiconductors": 30, "structure_from_the_learned_potential": {"lattice_angstrom": [[6.157, 4.354, 0.0], [-6.157, 4.354, 0.0], [-0.958, 2.435, 38.911]], "species": ["La", "S", "S", "S", "La", "La", "S", "S", "La", "C", "C", "C", "Si", "Si", "Si", "Si", "C", "Si", "C", "C", "Si", "Si", "C", "Si", "C", "Si", "C", "Si", "C", "Si", "C", "Si", "C", "Si", "C", "Si", "C", "Si", "C", "Si", "C", "Si", "C", "Si", "C", "Si", "C", "Si", "C", "Si", "C", "Si", "C", "Si", "C", "Si", "C", "Si", "C", "Si", "C", "Si", "C", "Si", "C", "Si", "C", "Si", "C", "Si", "C", "Si", "C", "Si", "C", "Si", "C", "Si", "C", "Si", "C", "Si", "C", "Si", "C", "Si", "C", "Si", "C", "Si", "C", "Si", "C", "Si", "C", "C", "Si", "C", "Si", "C", "Si", "Si", "C", "Si", "C", "Si", "C", "Si", "Si", "C", "Si", "C", "C", "La", "La", "S", "La", "S", "S", "S", "La", "La", "S", "La", "S", "S", "La", "S", "La", "S", "La", "S", "S", "La", "S", "La", "S", "La", "S", "S", "La", "S", "La"], "cartesian_positions_angstrom": [[-2.612, 5.696, -13.488], [2.652, 4.07, -13.357], [-2.498, 2.937, -12.569], [0.347, 0.574, -12.433], [0.01, 3.358, -10.965], [4.061, 4.356, -10.661], [-1.691, 5.786, -10.682], [1.578, 5.664, -10.398], [-4.063, 4.18, -10.334], [-0.019, 3.335, -8.475], [0.011, 7.614, -8.518], [3.118, 3.298, -8.472], [-1.531, 6.641, -8.372], [1.539, 2.314, -8.453], [-1.538, 2.259, -8.431], [1.501, 6.522, -8.331], [-3.118, 3.191, -8.334], [0.004, 0.004, -6.984], [1.537, 1.095, -6.965], [-1.545, 5.424, -6.956], [-0.014, 4.33, -6.945], [3.098, 4.346, -6.951], [-1.525, 1.077, -6.935], [-3.092, 4.349, -6.924], [1.53, 5.387, -6.898], [1.541, 6.532, -5.377], [-0.006, 3.264, -5.384], [-1.537, 6.537, -5.39], [-3.078, 3.269, -5.372], [-1.537, 2.173, -5.392], [3.082, 3.267, -5.391], [1.537, 2.18, -5.4], [0.006, 7.625, -5.406], [-3.079, 4.354, -3.848], [1.539, 5.442, -3.848], [0.0, 0.0, -3.848], [-1.539, 5.442, -3.848], [0.0, 4.354, -3.848], [-1.539, 1.088, -3.848], [3.079, 4.354, -3.848], [1.539, 1.088, -3.848], [-1.539, 6.531, -2.309], [-3.079, 3.265, -2.309], [1.539, 2.177, -2.309], [0.0, 7.619, -2.309], [1.539, 6.531, -2.309], [0.0, 3.265, -2.309], [-1.539, 2.177, -2.309], [3.079, 3.265, -2.309], [-6.157, 4.354, -0.77], [-1.539, 5.442, -0.77], [3.079, 4.354, -0.77], [1.539, 1.088, -0.77], [-3.079, 4.354, -0.77], [1.539, 5.442, -0.77], [0.0, 4.354, -0.77], [-1.539, 1.088, -0.77], [1.539, 2.177, 0.77], [0.0, 7.619, 0.77], [-1.539, 2.177, 0.77], [3.079, 3.265, 0.77], [-1.539, 6.531, 0.77], [-3.079, 3.265, 0.77], [1.539, 6.531, 0.77], [0.0, 3.265, 0.77], [3.079, 4.354, 2.309], [1.539, 1.088, 2.309], [0.0, 4.354, 2.309], [-1.539, 1.088, 2.309], [-6.157, 4.354, 2.309], [-1.539, 5.442, 2.309], [-3.079, 4.354, 2.309], [1.539, 5.442, 2.309], [-1.539, 2.177, 3.848], [3.079, 3.265, 3.848], [1.539, 6.531, 3.848], [0.0, 3.265, 3.848], [1.539, 2.177, 3.848], [0.0, 7.619, 3.848], [-1.539, 6.531, 3.848], [-3.079, 3.265, 3.848], [-0.005, 4.348, 5.403], [-1.54, 1.086, 5.382], [-3.078, 4.358, 5.385], [1.539, 5.432, 5.385], [3.083, 4.346, 5.386], [-4.623, 5.44, 5.386], [-0.003, -0.002, 5.384], [-1.538, 5.445, 5.41], [-1.536, 2.177, 6.918], [0.003, 7.61, 6.927], [1.541, 2.18, 6.922], [-3.076, 3.266, 6.925], [1.535, 6.529, 6.901], [3.077, 3.263, 6.929], [-0.005, 3.27, 6.961], [-1.541, 6.526, 6.97], [4.619, 5.39, 8.413], [0.015, 0.007, 8.455], [-4.596, 5.424, 8.452], [3.061, 4.351, 8.47], [-3.062, 4.348, 8.475], [1.506, 5.419, 8.477], [-0.021, 4.316, 8.557], [-1.541, 5.447, 8.574], [-1.531, 2.026, 9.977], [0.026, 7.695, 10.015], [1.573, 2.215, 9.963], [-1.553, 6.722, 10.067], [-3.057, 3.169, 9.928], [1.518, 6.743, 9.746], [-0.012, 3.199, 10.078], [3.044, 3.359, 9.998], [-1.855, 4.212, 11.736], [0.283, 0.365, 12.207], [1.626, 6.474, 12.999], [2.446, 3.684, 12.412], [-3.407, 5.416, 13.891], [-0.272, 3.137, 13.896], [4.725, 4.352, 14.604], [-0.484, 5.956, 14.909], [-2.858, 2.641, 15.368], [1.752, 4.468, 16.302], [1.007, 1.66, 16.147], [-2.277, 5.304, 17.092], [0.834, 7.561, 17.031], [4.055, 3.8, 17.863], [-1.333, 2.242, 17.899], [0.194, 4.872, 18.676], [1.727, 2.247, 19.272], [-3.639, 3.788, 19.356], [-0.39, 7.492, 20.185], [2.69, 5.323, 20.199], [-0.557, 1.614, 21.006], [-1.371, 4.422, 21.13], [-2.874, 7.051, 21.724], [-4.444, 4.434, 22.472], [0.972, 5.97, 22.537], [3.954, 5.331, 23.315], [0.791, 3.119, 23.321], [-2.119, 3.801, 24.186], [-1.325, 6.655, 24.161], [-5.895, 4.751, 24.981]]}, "structure_relaxed_in_r2scan": {"lattice_angstrom": [[6.157, 4.354, 0.0], [-6.157, 4.354, 0.0], [-0.643, 2.468, 39.107]], "species": ["La", "S", "S", "S", "La", "La", "S", "S", "La", "C", "C", "C", "Si", "Si", "Si", "Si", "C", "Si", "C", "C", "Si", "Si", "C", "Si", "C", "Si", "C", "Si", "C", "Si", "C", "Si", "C", "Si", "C", "Si", "C", "Si", "C", "Si", "C", "Si", "C", "Si", "C", "Si", "C", "Si", "C", "Si", "C", "Si", "C", "Si", "C", "Si", "C", "Si", "C", "Si", "C", "Si", "C", "Si", "C", "Si", "C", "Si", "C", "Si", "C", "Si", "C", "Si", "C", "Si", "C", "Si", "C", "Si", "C", "Si", "C", "Si", "C", "Si", "C", "Si", "C", "Si", "C", "Si", "C", "Si", "C", "C", "Si", "C", "Si", "C", "Si", "Si", "C", "Si", "C", "Si", "C", "Si", "Si", "C", "Si", "C", "C", "La", "La", "S", "La", "S", "S", "S", "La", "La", "S", "La", "S", "S", "La", "S", "La", "S", "La", "S", "S", "La", "S", "La", "S", "La", "S", "S", "La", "S", "La"], "cartesian_positions_angstrom": [[-3.016, 5.535, -13.756], [2.36, 3.921, -13.332], [-2.698, 2.827, -12.73], [0.293, 0.48, -12.508], [-0.001, 3.263, -10.951], [4.069, 4.208, -10.655], [-1.485, 5.811, -11.424], [1.608, 5.652, -10.403], [-3.838, 4.221, -10.39], [-0.016, 3.31, -8.481], [0.016, 7.631, -8.52], [3.144, 3.251, -8.465], [-1.492, 6.72, -8.17], [1.542, 2.277, -8.504], [-1.548, 2.23, -8.502], [1.513, 6.559, -8.351], [-3.114, 3.233, -8.354], [0.009, 0.031, -6.971], [1.542, 1.107, -6.955], [-1.53, 5.414, -6.906], [0.004, 4.322, -6.96], [3.106, 4.354, -6.946], [-1.53, 1.09, -6.942], [-3.098, 4.355, -6.918], [1.539, 5.399, -6.921], [1.545, 6.533, -5.382], [-0.001, 3.268, -5.387], [-1.534, 6.546, -5.359], [-3.078, 3.27, -5.371], [-1.535, 2.18, -5.398], [3.081, 3.27, -5.387], [1.535, 2.184, -5.398], [0.008, 7.629, -5.401], [-3.079, 4.354, -3.848], [1.539, 5.442, -3.848], [0.0, 0.0, -3.848], [-1.539, 5.442, -3.848], [0.0, 4.354, -3.848], [-1.539, 1.088, -3.848], [3.079, 4.354, -3.848], [1.539, 1.088, -3.848], [-1.539, 6.531, -2.309], [-3.079, 3.265, -2.309], [1.539, 2.177, -2.309], [0.0, 7.619, -2.309], [1.539, 6.531, -2.309], [0.0, 3.265, -2.309], [-1.539, 2.177, -2.309], [3.079, 3.265, -2.309], [-6.157, 4.354, -0.77], [-1.539, 5.442, -0.77], [3.079, 4.354, -0.77], [1.539, 1.088, -0.77], [-3.079, 4.354, -0.77], [1.539, 5.442, -0.77], [0.0, 4.354, -0.77], [-1.539, 1.088, -0.77], [1.539, 2.177, 0.77], [0.0, 7.619, 0.77], [-1.539, 2.177, 0.77], [3.079, 3.265, 0.77], [-1.539, 6.531, 0.77], [-3.079, 3.265, 0.77], [1.539, 6.531, 0.77], [0.0, 3.265, 0.77], [3.079, 4.354, 2.309], [1.539, 1.088, 2.309], [0.0, 4.354, 2.309], [-1.539, 1.088, 2.309], [-6.157, 4.354, 2.309], [-1.539, 5.442, 2.309], [-3.079, 4.354, 2.309], [1.539, 5.442, 2.309], [-1.539, 2.177, 3.848], [3.079, 3.265, 3.848], [1.539, 6.531, 3.848], [0.0, 3.265, 3.848], [1.539, 2.177, 3.848], [0.0, 7.619, 3.848], [-1.539, 6.531, 3.848], [-3.079, 3.265, 3.848], [-0.006, 4.351, 5.403], [-1.541, 1.091, 5.379], [-3.083, 4.357, 5.388], [1.54, 5.433, 5.383], [3.084, 4.349, 5.384], [-4.625, 5.443, 5.385], [-0.008, 0.002, 5.379], [-1.543, 5.443, 5.41], [-1.54, 2.182, 6.916], [-0.006, 7.614, 6.911], [1.537, 2.185, 6.924], [-3.079, 3.266, 6.92], [1.527, 6.539, 6.895], [3.071, 3.269, 6.92], [-0.01, 3.273, 6.952], [-1.55, 6.531, 6.968], [4.617, 5.403, 8.404], [0.012, 0.015, 8.432], [-4.602, 5.433, 8.442], [3.056, 4.371, 8.453], [-3.077, 4.346, 8.48], [1.498, 5.429, 8.456], [-0.025, 4.318, 8.557], [-1.55, 5.448, 8.582], [-1.531, 1.986, 10.015], [0.029, 7.693, 9.986], [1.569, 2.201, 9.976], [-1.57, 6.768, 10.073], [-3.069, 3.16, 9.952], [1.515, 6.736, 9.735], [-0.014, 3.205, 10.07], [3.024, 3.384, 9.966], [-1.816, 4.243, 11.682], [0.303, 0.304, 12.128], [1.63, 6.41, 13.017], [2.575, 3.659, 12.347], [-3.363, 5.359, 13.927], [-0.282, 3.137, 13.908], [4.775, 4.359, 14.694], [-0.515, 5.943, 14.824], [-2.843, 2.546, 15.295], [1.765, 4.421, 16.328], [1.013, 1.626, 16.08], [-2.222, 5.313, 17.094], [0.863, 7.532, 16.989], [4.088, 3.791, 17.864], [-1.308, 2.231, 17.873], [0.222, 4.832, 18.69], [1.722, 2.206, 19.3], [-3.591, 3.766, 19.271], [-0.343, 7.514, 20.175], [2.712, 5.337, 20.222], [-0.513, 1.608, 21.117], [-1.419, 4.418, 21.058], [-2.876, 7.031, 21.732], [-4.439, 4.473, 22.724], [0.954, 6.068, 22.52], [3.964, 5.334, 23.393], [0.756, 3.26, 23.197], [-2.062, 3.748, 24.338], [-1.295, 6.601, 24.11], [-5.97, 4.471, 25.577]]}}], "notes_on_the_results": {"notes": ["the search could add or remove atoms at the chemical potentials given, as if from a reservoir, and the interface energy includes what that gained; had the two crystals been their only source, with pure elements left over, the same cells would give 3.25 J/m², or less if those elements reacted in turn"]}, "run_times": ["structure search with the learned potential PET-MAD, 2 runs (143 to 168 atoms): 496 to 529 s each on 16 vCPUs (AMD EPYC).", "r²SCAN relaxation in our DFT code, 2 runs (143 to 168 atoms): 141 to 354 s each on 16 vCPUs (Intel Xeon).", "r²SCAN single point in our DFT code (168 atoms): 495 s on 16 vCPUs (Intel Xeon).", "r²SCAN single point in our DFT code (143 atoms): 124 s on 16 vCPUs (Intel Xeon)."]}